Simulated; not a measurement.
{"formula": "MnNiCu14", "space_group": "Amm2", "property": "orbital make-up of the electronic states", "method": {"name": "r²SCAN, with Löwdin's projections of the states", "program": "our DFT code", "known_error": "In our tests on 61 crystals, our DFT code and VASP agreed within 0.05 eV on a centre and 1 point on a share nine times in ten, but another choice of orbitals often changes a share by 10 to 60% of itself, and typically moves a centre by 0.1 eV, or by 0.3 for an early metal's d and 0.7 for a metal's p."}, "notes": ["Our DFT code projects the states on free atoms' orbitals, made orthogonal by Löwdin's method, and our own script averages over energy, so counts and shares are approximate.", "A shell's centre is the mean energy of the middle 80% of its filled states, over all its element's atoms, and its marks are the means around their 10% and 90% points. Its count includes its share of the bonds, so a formally empty shell has one too.", "Energies are from the Fermi level, and states are counted down to −12 eV. A shell may have gaps between its marks, so its centre is a mean and needn't be a level. Weight in a distant band can pull a mark far out, and the centre too.", "Densities of states are of both spins, and are converged to about 5%, except beside narrow peaks and in dips. Those at the Fermi level are averaged over about 0.1 eV, so beside a steep edge they take in its tail.", "The remaining notes are on the crystal's structure and ground state.", "r²SCAN can give a metal moments that are too large, or that the real one lacks, and can choose the wrong order."], "caution": "Some of these results are doubtful; see the notes after them.", "values": {"filled_shells": {"Mn 3d": {"electrons_per_atom": 5.6, "centre_eV": -3.31, "lower_mark_eV": -5.1, "upper_mark_eV": -1.4}, "Ni 3d": {"electrons_per_atom": 9.0, "centre_eV": -1.66, "lower_mark_eV": -3.8, "upper_mark_eV": -0.7}, "Cu 3d": {"electrons_per_atom": 9.8, "centre_eV": -3.06, "lower_mark_eV": -4.6, "upper_mark_eV": -1.8}}, "states_at_the_fermi_level_per_eV_per_atom": 0.3, "mean_states_per_eV_per_atom_in_ranges_from_the_fermi_level": {"−1.5 to 0 eV": 0.64, "−0.3 to 0 eV": 0.32, "0 to 0.3 eV": 0.3, "0 to 1.5 eV": 0.35}, "shares_at_the_fermi_level_percent": {"Cu 3d": 26, "Ni 3d": 10, "Mn 3d": 5, "the rest": 58}, "states_at_the_fermi_level_per_eV_per_atom_of_its_element": {"Mn 3d": 0.25, "Ni 3d": 0.47, "Cu 3d": 0.09}}, "structure": {"cell": {"a": 8.328, "b": 5.048, "c": 8.807}, "sites": [["Mn", "2a", 0, 0, 0], ["Ni", "2a", 0, 0, 0.499], ["Cu", "2b", 0.5, 0, 0.3315], ["Cu", "2b", 0.5, 0, 0.8309], ["Cu", "4c", 0.2472, 0, 0.6653], ["Cu", "4c", 0.2531, 0, 0.1671], ["Cu", "4d", 0, 0.2483, 0.2506], ["Cu", "4e", 0.5, 0.2494, 0.582], ["Cu", "8f", 0.2524, 0.248, 0.4159]], "relaxed_in": "r²SCAN", "starting_structure": "a calculated one from the Alexandria database"}, "ground_state": {"method": "r²SCAN", "program": "our DFT code", "energy_above_hull_meV_per_atom": 38, "magnetic_order": "antiferromagnetic"}, "notes_on_the_results": {"notes": ["Within 1.5 eV of the Fermi level the density of states, per eV and atom and averaged over about 0.1 eV, is highest (1.14) at −1.25 eV. Within 1.5 eV of the Fermi level it is lowest (0.28) at −0.05 eV.", "The rest of the states lies in shells that aren't named, such as most elements' outer s, or in no orbital, as between the atoms. At the Fermi level it is so large that the named shells are a poor description. Most metals' empty p shells aren't projected on, so their neighbours' counts and shares take in part of that weight."]}, "run_times": {"this_property": ["Our DFT code, r²SCAN single point with density of states (32 atoms, 8×8×8 k-mesh, 14×14×14 k-mesh for the density of states, spin-polarised): 50 min on 16 vCPUs (Intel Xeon)."]}}